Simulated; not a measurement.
{"formula": "Ni5GaB", "space_group": "P4/mmm", "property": "Bader charges", "method": {"name": "r²SCAN, with Bader's analysis of the density", "program": "our DFT code", "known_error": "In our tests on over 100 crystals, our DFT code's and VASP's mean charges of an element differed by 0.01 e in the median, and by about 0.3 e at most, in perchlorates, where our DFT code's match a calculation with all the electrons."}, "notes": ["Sites are numbered by element in the order of the structure's list, and are given only where an element's atoms differ by 0.05 e or more.", "A Bader charge is not an oxidation state: in a salt it's usually smaller, and in an alloy it also counts how the atoms share the space.", "Our own script averages the atoms' charges, and gives any maximum of the density on a bond between two like atoms of a non-metal or metalloid to those atoms.", "Electrons between the atoms, as in an electride, count as an atom's unless the density has a maximum there."], "caution": "The crystal's structure or ground state is in some doubt; see the notes after the results.", "structure": {"cell": {"a": 3.463, "c": 6.028}, "sites": [["Ni", "1a", 0, 0, 0], ["Ni", "4i", 0, 0.5, 0.3046], ["Ga", "1c", 0.5, 0.5, 0], ["B", "1b", 0, 0, 0.5]], "relaxed_in": "r²SCAN", "starting_structure": "a calculated one from the Alexandria database"}, "values": {"mean_charges_e": {"Ni": -0.03, "Ga": 0.45, "B": -0.28}, "charges_of_unlike_sites_e": {"Ni1": -0.16, "Ni2": 0.0}, "mean_basin_volumes_Å3": {"Ni": 10.8, "Ga": 10.9, "B": 7.6}}, "ground_state": {"method": "r²SCAN", "program": "our DFT code", "energy_above_hull_meV_per_atom": 69, "magnetic_order": "ferromagnetic"}, "notes_on_the_results": {"notes": ["The remaining notes are on the crystal's structure and ground state.", "DFT often gives a metal weak moments that the real one lacks, so this one's may not be real."]}, "run_times": {"this_property": ["Our DFT code, r²SCAN single point with Bader charges (7 atoms, 1,152 k-points, spin-polarised): 66 s on 4 vCPUs (AMD EPYC)."]}}